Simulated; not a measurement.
{"fragment": "Ta(CH3)2(NH2)Cl2", "formula": "TaC2H8NCl2", "face": "ε-TaN(10-11)", "about": "Part of a network of reactions for the thermal atomic layer deposition of TaN on itself. The slab was cut from the crystal at rev-vdW-DF2's lattice (a = 5.210, c = 2.913 Å), and is 9.2 Å thick, with its lowest 58% of atoms held and N outermost. In rev-vdW-DF2 it had the lowest surface energy of 12 endings with the film's own formula, of 4 low-index faces that aren't polar, each in its smallest cell. In rev-vdW-DF2's tests of this slab with Cl, CO and an adatom, a finer k-mesh than the energies' moved an energy of adsorption by up to 0.02 eV (0.7%), a wider cell (where the site was the same) by 0.006 eV (0.3%), and more held layers by 0.03 eV (1.1%), where the percentages are of those energies' mean size. Vibrations are taken on a rigid slab, so by the reduced mass the stretch of a bond to one of its N, other than H's, can be a quarter or more too low. The film is taken to be this form of the crystal, though it may grow in another, or be amorphous.", "method": "Plane-wave PAW DFT. rev-vdW-DF2 made the structures and vibrations, from starts that learned potentials proposed, and r²SCAN+rVV10, optB88-vdW and RPBE are single points on those structures. optB88-vdW is close kin to rev-vdW-DF2, so their agreement shows little, and RPBE has no dispersion, so it binds large fragments too weakly. A star marks what is adsorbed. Each fragment is alone in its cell on a clean face, where a film that grows is crowded and rough. Energies are electronic, with no zero-point energy unless they say so. The slab is Ta48N48, with its lowest 56 atoms held, in a cell of 1.12 nm² by 27.5 Å, with a dipole correction. Its k-mesh is 2×2 shifted for structures and 3×3 shifted for energies, which are extrapolated from a Gaussian smearing of 0.2 eV. Each energy had a search for lower electronic states. rev-vdW-DF2's also tested for a magnet, and the other methods have spin only where it found one. Free molecules and solids were relaxed in rev-vdW-DF2 too, in cells and meshes of their own, and each method has one cutoff for them and the slab. Atoms count as bonded within 1.22 times the sum of their covalent radii plus 0.1 Å, and hollows of different stacking aren't told apart. Wavenumbers are with the slab held still, so by the reduced mass the stretch of a bond to one of its atoms is too low, by up to about half where that atom is much the lighter.", "search": "The learned potential PET-MAD relaxed 112 starts, which were made by docking it at random sites. It then tried 96 changes to the lowest. Another learned potential relaxed 144 more starts. DFT relaxed 6 of the proposed structures. Its state came from none of those searches' starts, but from a second search or a saddle's descent.", "known_errors": ["Against 9 binding energies of H, O and small molecules on Ru, Rh and Ir, derived from measurements, the mean absolute error was 0.33 eV (29% of the mean size) in rev-vdW-DF2, 0.49 (43%) in r²SCAN+rVV10, 0.33 (29%) in optB88-vdW and 0.29 (25%) in RPBE. In rev-vdW-DF2, all of them were too strong. RPBE's error is mostly that of NH₃ and two alkanes, which it binds too weakly or not at all. In rev-vdW-DF2, 7 differences between them of over 0.2 eV (0.61 on average) were 25% off, and 100% had the right sign. So rev-vdW-DF2 missed our pass mark (0.2 eV and 25%, with differences under 50% off and 85% right in sign). Trends between faces are barely tested. No measured case had a halogen, a precursor or a large ligand, or was on Mo or a compound.", "In all 26 whole reactions that were checked against tabulated enthalpies (of metal halides, carbonyls and RuO₄), all four methods put the way from the gaseous precursor to the film too far uphill, by a mean 1.6 to 1.9 eV a molecule (47% to 57% of the mean size). Their spread doesn't show this error, and how it's shared among the steps is unknown.", "A random 75 early fragments were searched again, about three times as hard and from another seed. In rev-vdW-DF2 that found a state over 0.1 eV lower (3% of a mean formation energy) in 6 of them, by at most 0.8 eV. The larger ones among them had had about 50 to 65 starts on PET-MAD, where later ones have 112."], "first_starts_that_became_something_else_on_PET-MAD": {"Ta(CH3)2(NH2)Cl* + Cl*": 39, "Ta(CH3)(NH2)Cl* + CH3* + Cl*": 10, "Ta(CH3)(NH2)Cl2* + CH3*": 9, "Ta(CH3)2(NH2)* + 2 Cl*": 7, "others": 7}, "formation_energy_eV": {"reaction": "Ta(solid) + 2 CH4(g) + 2 HCl(g) + NH3(g) → Ta(CH3)2(NH2)Cl2* + 2.5 H2(g)", "rev-vdW-DF2": -4.67, "r²SCAN+rVV10": -5.18, "optB88-vdW": -4.91, "RPBE": -2.17, "range": "3.01 eV, 71% of their mean size (0.51 eV without RPBE)", "signs": "agree"}, "in_rev-vdW-DF2": {"bonded": "Ta to 2 N and 3 Ta; C to 1 Ta (×2); H to 1 Ta; Cl to 1 Ta; N to 2 Ta", "bonds_to_the_slab_Å": {"Ta1–N(s)": [2.01, 2.2], "Ta1–Ta(s)": [2.92, 2.96, 3.01], "C2–Ta(s)": [2.31], "C6–Ta(s)": [2.53], "H8–Ta(s)": [2.16], "Cl11–Ta(s)": [2.62], "N12–Ta(s)": [2.15, 2.32]}, "own_bonds_Å": {"Ta1–C2": 2.37, "Ta1–C6": 2.31, "Ta1–Cl10": 2.4, "Ta1–Cl11": 2.68}, "bader_charge_e": -0.75, "bader_charges_e": {"Ta1": 1.97, "C2": -0.57, "C6": -0.45, "Cl10": -0.62, "Cl11": -0.63, "N12": -1.33}, "work_function_eV": {"clean": 4.28, "with_it": 4.68}, "d_band_centre_of_the_bonded_atoms_when_clean_eV": 0.92, "largest_move_of_a_slab_atom_Å": 0.17, "wavenumbers_cm-1": "64 82 105 129 137 159 164 182 198 211 258 282 302 316 329 341 375 398 412 463 534 553 631 665 731 742 897 1184 1251 1327 1356 1371 1440 1448 2744 2851 2909 2950 3034 3043 3240 3390", "poses_and_their_eV_above_it_on_the_structures_mesh": [["Ta to 2 N and 3 Ta; C to 1 Ta (×2); H to 1 Ta; Cl to 1 Ta; N to 2 Ta", 0.0], ["Ta to 2 N and 4 Ta; C to 1 Ta; H to 1 Ta; Cl to 1 Ta; N to 2 Ta", 0.24], ["Ta to 1 N and 4 Ta; C to 1 Ta; H to 1 Ta; Cl to 1 Ta; N to 1 Ta", 0.25], ["Ta to 1 N and 4 Ta; C to 1 Ta; H to 1 Ta; Cl to 1 Ta; N to 1 Ta", 0.41]], "structure_Å": "Ta1 0.00 0.00 1.18; C2 2.26 0.20 1.83; H3 2.71 1.16 2.11; H4 1.71 -0.15 2.72; H5 3.05 -0.57 1.69; C6 0.53 -2.18 1.74; H7 -0.17 -2.31 2.57; H8 0.27 -3.10 1.16; H9 1.56 -2.32 2.09; Cl10 -1.09 0.02 3.32; Cl11 0.41 2.58 1.79; N12 -2.37 1.58 0.74; H13 -1.74 1.98 1.46; H14 -3.04 0.97 1.23; Ta(s) -1.75 0.51 -1.22; Ta(s) 0.31 -2.15 -0.78; N(s) 0.32 1.04 -0.74; Ta(s) 2.44 0.38 -0.47; N(s) -1.30 -1.10 0.12; Ta(s) 0.25 3.13 -0.77; Ta(s) -3.02 3.20 -0.53"}, "doubts": ["Some of these results are doubtful; see the notes after them."], "notes_on_the_results": {"doubts": ["It is 0.25 eV higher in rev-vdW-DF2 in the lowest pose found with no bond past the usual limit.", "In DFT 2 of its 6 starts didn't stay whole, and the lowest of those became Ta(CH3)2Cl* + NH2* + Cl*, so this minimum may be a high and short-lived one, whose energy is no guide to how strongly the face binds it."]}, "run_times": ["a search for a fragment's poses with the learned potential PET-MAD (110 atoms): 963 s on 16 vCPUs (Intel Xeon).", "relaxations with a learned potential, and not DFT (110 atoms): 30 s on one shared H100.", "rev-vdW-DF2 relaxation of a slab, 7 runs (96 to 110 atoms): 72 to 2,288 s each on 16 vCPUs (AMD EPYC, Intel Xeon).", "rev-vdW-DF2 single point on a slab, with a search for lower electronic states, 3 runs (96 to 110 atoms): 88 to 674 s each on 16 vCPUs (AMD EPYC, Intel Xeon).", "r²SCAN+rVV10 single point on a slab, with a search for lower electronic states, 2 runs (96 to 110 atoms): 280 to 577 s each on 16 vCPUs (AMD EPYC).", "optB88-vdW single point on a slab, with a search for lower electronic states, 2 runs (96 to 110 atoms): 127 to 131 s each on 16 vCPUs (AMD EPYC, Intel Xeon).", "RPBE single point on a slab, with a search for lower electronic states, 2 runs (96 to 110 atoms): 103 to 107 s each on 16 vCPUs (AMD EPYC, Intel Xeon).", "rev-vdW-DF2 force constants of an adsorbate by finite differences in the DFT code, 3 runs (110 atoms): 824 to 2,549 s each on 16 vCPUs (AMD EPYC, Intel Xeon)."]}